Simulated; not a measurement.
{"formula": "Cs3PuF7", "space_group": "Cm", "property": "effective masses", "method": {"name": "r²SCAN without spin–orbit coupling or phonons, as the bare bands' conductivity masses, averaged over each edge's carriers at 300 K", "program": "The DFT code and BoltzTraP2 26.3.1"}, "notes": ["A carrier's mass is the harmonic mean over directions.", "The distance to the next band is the least at one k-point, among the states within 0.1 eV of the edge.", "A density-of-states mass is that of one band with both spins which would hold as many carriers.", "The moments are held in their order, which a real crystal may have lost at 300 K. Another order, even of nearly the same energy, can halve or double a heavy mass.", "Values are capped at 50 mₑ. A heavier mass is only rough, and the interpolation's noise can make it far too light.", "In reality an actinide's 5f bands are much changed by spin–orbit coupling and by correlation, which are left out, so the figures for any edge that is made of them are only a rough guide.", "Coordinates of k are in the reciprocal axes of the conventional cell.", "The remaining notes are on the crystal's structure and ground state.", "A partly filled 5f shell has several states in r²SCAN, and a calculation can end in one that is up to 0.1 eV per atom above the lowest, with another gap and another ranking of the magnetic orders.", "r²SCAN puts the filled 5f levels of plutonium too high and the empty ones too low, so the real gap may be much wider than r²SCAN's, as it was by 1.5 to 2 eV in our tests of three dioxides.", "r²SCAN can choose the wrong magnetic order, or give one to a crystal that really has none."], "caution": "Some of these results are doubtful; see the notes after them.", "values": {"electron_mass_mₑ": "over 50", "electron_masses_by_direction_mₑ": {"at 3° from the normal to the ab plane": "over 50", "along b": "over 50", "at 3° from a": "over 50"}, "electron_density_of_states_mass_mₑ": 24, "effective_density_of_conduction_states_at_300_K_per_cm3": 2.9e+21, "conduction_bottom_at": "zone-boundary point k = (0, 1, 0)", "distance_to_the_next_conduction_band_of_its_spin_eV": 0.19, "distance_to_the_conduction_bottom_of_the_other_spin_eV": 0.91, "hole_mass_mₑ": "over 50", "hole_masses_by_direction_mₑ": {"at 2° from a": "over 50", "at 2° from the normal to the ab plane": "over 50", "along b": "over 50"}, "hole_density_of_states_mass_mₑ": 18, "effective_density_of_valence_states_at_300_K_per_cm3": 1.9e+21, "valence_top_at": "zone-boundary point k = (0, 1, 0)", "distance_to_the_next_valence_band_of_its_spin_eV": 0.1, "distance_to_the_valence_top_of_the_other_spin_eV": 2.01}, "structure": {"cell": {"a": 9.469, "b": 9.002, "c": 7.638, "beta": 124.72}, "sites": [["Cs", "2a", 0, 0, 0], ["Cs", "4b", 0.0017, 0.2616, 0.4926], ["Pu", "2a", 0.5435, 0, 0.0242], ["F", "2a", 0.3712, 0, 0.1368], ["F", "2a", 0.6307, 0, 0.806], ["F", "2a", 0.8348, 0, 0.2319], ["F", "4b", 0.1292, 0.2953, 0.2213], ["F", "4b", 0.3783, 0.1734, 0.7931]], "relaxed_in": "r²SCAN", "starting_structure": "a calculated one from the Alexandria database"}, "ground_state": {"method": "r²SCAN", "program": "dft", "energy_above_hull_meV_per_atom": 0, "magnetic_order": "ferromagnetic", "kind_of_order_is_decided_in_this_method": false}, "notes_on_the_results": {"notes": ["Electrons, whose edge lies at the zone-boundary point k = (0, 1, 0): 760 mₑ at 3° from the normal to the ab plane, 1300 along b and 4100 at 3° from a, with a harmonic mean of 1300. Their density-of-states mass, that of one band with both spins which would hold as many carriers as all their valleys do, is 23.8 mₑ. At the edge's own wavevector, the next band of its spin lies 0.19 eV higher. Among the states within 0.1 eV of the edge, that vertical distance is no smaller. The other spin's edge lies about 0.91 eV higher.", "Holes, whose edge lies at the zone-boundary point k = (0, 1, 0): 71 mₑ at 2° from a, 320 at 2° from the normal to the ab plane and 600 along b, with a harmonic mean of 160. Their density-of-states mass, that of one band with both spins which would hold as many carriers as all their valleys do, is 18.1 mₑ. At the edge's own wavevector, the next band of its spin lies 0.13 eV lower. Among the states within 0.1 eV of the edge, that vertical distance falls to about 0.10 eV. The other spin's edge lies about 2.01 eV lower.", "HSE06 puts the conduction bottom at zone-boundary point k = (0, 0, 0.5), so the electrons' masses may differ from these.", "HSE06 puts the valence top at zone-boundary point k = (0, 0, 0.5), so the holes' masses may differ from these.", "The gap of these bands, 1.72 eV, is well under HSE06's, 4.10, so their edges may be other states than the real ones, or have other shapes.", "The remaining notes are on the crystal's structure and ground state.", "The crystal's relaxation moved far from the starting structure.", "The ground state's moments on plutonium are the spins alone, without the orbital moments that spin–orbit coupling brings. The real moments on plutonium, and their order, may be quite different, or they may vanish.", "The magnetic order is undecided, since the lowest states are too close to rank with confidence."], "on_the_method": {"known_error": "We have no test on magnets or on bands as narrow as its electrons' and holes', whose masses depend strongly on the functional, and whose real carriers often hop as small polarons."}}, "run_times": {"this_property": ["r²SCAN single point with band energies, 4 runs (11 atoms, 192 k-points, spin-polarised): from 42 s (bands at 63 k-points) to 98 s (bands at 320 k-points) on 16 vCPUs (AMD EPYC), summing to 4.8 min.", "BoltzTraP2, band interpolation and Boltzmann transport (11 atoms, 6 bands, 63 irreducible k-points): 4 s on 4 vCPUs (AMD EPYC).", "Together these used 77 vCPU-minutes."]}}